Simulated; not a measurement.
{"formula": "KGaS2", "space_group": "C2/c", "property": "refractive index and optical absorption", "method": {"name": "r²SCAN by independent particles, moved to HSE06's gap, without excitons, local fields, phonons or spin–orbit coupling", "program": "dft", "known_error": "In our tests on 54 crystals with direct gaps over 1.2 eV, it missed the refractive index measured below the gap by 3% on average, while Abbe numbers were about a quarter too high, and absorption near the edge was often only half the measured."}, "notes": ["The onsets share the error of HSE06's gap. In our tests on 150 semiconductors to which it gave 1 to 4 eV, HSE06 missed the measured gap by 0.3 eV on average, and was up to about 1 eV too narrow in ionic ones.", "The remaining notes are on the crystal's structure and ground state.", "The gap in r²SCAN is typically 20 to 30% too narrow, by our tests."], "caution": "The crystal's structure or ground state is in some doubt; see the notes after the results.", "structure": {"cell": {"a": 10.455, "b": 10.455, "c": 14.838, "beta": 100.17}, "sites": [["K", "8f", 0.0358, 0.1875, 0.3899], ["K", "8f", 0.2152, 0.4383, 0.1107], ["Ga", "8f", 0.1018, 0.189, 0.6632], ["Ga", "8f", 0.1451, 0.4359, 0.8372], ["S", "4e", 0, 0.4328, 0.25], ["S", "4e", 0, 0.9425, 0.25], ["S", "8f", 0.045, 0.3125, 0.932], ["S", "8f", 0.2055, 0.0628, 0.5715], ["S", "8f", 0.2451, 0.1878, 0.2495]], "relaxed_in": "r²SCAN", "starting_structure": "a calculated one from the Materials Project"}, "values": {"refractive_index_at_long_wavelengths": 2.05, "electronic_permittivity": 4.19, "refractive_index_at_589_nm": 2.11, "refractive_index_at_589_nm_by_polarisation": {"perpendicular to the ab plane": 2.1, "along b": 2.12, "along a": 2.12}, "birefringence_at_long_wavelengths": 0.018, "birefringence_at_589_nm": 0.025, "abbe_number": 22, "onset_of_direct_absorption_at_1_per_μm_eV": 3.99, "onset_above_band_gap_eV": 0.16, "onset_of_direct_absorption_at_10_per_μm_eV": 4.53, "direct_absorption_at_589_nm_per_μm": 0, "efficiency_of_an_ideal_solar_cell_0.5_μm_thick_by_direct_absorption_percent": 0.0}, "ground_state": {"method": "r²SCAN", "program": "dft", "energy_above_hull_meV_per_atom": 0, "magnetic_order": "none"}, "notes_on_the_results": {"notes": ["Every transition is moved up by 0.62 eV, which makes the least direct gap 3.83 eV, as in HSE06. That is also its band gap.", "The transition across r²SCAN's least direct gap, at Γ, is forbidden or nearly so: its Kane energy 2|p|²/m is under 0.01 eV. The first transition at that point whose mean Kane energy is 1 eV or more lies 0.13 eV higher.", "Some polarisation reaches 1 per μm at 3.98 eV, and at 4.33 eV all of them do, a spread of 0.35 eV. The first polarisation lies along a and the last perpendicular to the ab plane, 89° apart.", "Up to 11 eV, the mean ε₂, smoothed by 0.1 eV, has a peak of 8.7 at 7.7 eV.", "The remaining notes are on the crystal's structure and ground state.", "Learned potentials relaxed some other structures of this formula and put them higher, and DFT didn't calculate them, so one may still be lower."]}, "run_times": {"this_property": ["HSE06 single point with band energies (32 atoms, 9 k-points, bands at 5 k-points): 28 s on 32 vCPUs (AMD EPYC).", "r²SCAN single point with independent-particle optics (32 atoms, 24 k-points, 12-point k-mesh for the optics, 281 bands, k·p interpolation between the k-points): 54 s on 16 vCPUs (AMD EPYC).", "r²SCAN single point with independent-particle optics (32 atoms, 24 k-points, 1 k-point for the optics, 64 empty bands): 37 s on 16 vCPUs (AMD EPYC).", "Together these used 39 vCPU-minutes."]}}